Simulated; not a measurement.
{"formula": "LuCr4Al8", "space_group": "I4/mmm", "property": "magnetocrystalline anisotropy and orbital moments", "method": {"name": "r²SCAN with spin–orbit coupling, in the projected form, by second variation, summed by tetrahedra, without the spins' canting", "program": "dft", "known_error": "On 20 ferromagnetic metals in our tests, given their measured structures and orders, it had the measured easy direction for 16 and the anisotropy constant within a factor of two for 10, but another order can reverse its sign. r²SCAN has no unique form for spins that can tilt. On 60 random magnets with small cells, in the DFT code but with smearing, older PAW data and coarser k-meshes, the spin–orbit part in its multicollinear form, which we trust less, differed from the projected form's by a median of 21%, and had the other sign for 6."}, "notes": ["The anisotropy is for 0 K, and includes the dipolar energy. We haven't tested the orbital moments against measurements.", "The remaining notes are on the crystal's structure and ground state.", "r²SCAN puts the magnetic metals Cr, Fe and Co too low in energy beside many of their compounds, so one that has been made can seem unstable, most of all where that element is among its competing phases.", "r²SCAN can give a metal moments that are too large, or that the real one lacks, and can choose the wrong order."], "caution": "Some of these results are doubtful; see the notes after them.", "structure": {"cell": {"a": 8.958, "c": 5.175}, "sites": [["Lu", "2a", 0, 0, 0], ["Cr", "8f", 0.25, 0.25, 0.25], ["Al", "8i", 0.3475, 0, 0], ["Al", "8j", 0.2759, 0.5, 0]], "relaxed_in": "r²SCAN", "starting_structure": "a calculated one from the Materials Project"}, "values": {"anisotropy_constant_MJ_per_m3": -0.26, "anisotropy_energy_meV_per_magnetic_atom": -0.085, "easy_plane_at_right_angles_to": "c", "direction_is_clear_of_the_k_point_error": true, "orbital_moments_μB": {"spins along c": {"Cr": -0.002}, "spins along a": {"Cr": -0.009}}}, "ground_state": {"method": "r²SCAN", "program": "dft", "energy_above_hull_meV_per_atom": 8, "magnetic_order": "antiferromagnetic"}, "notes_on_the_results": {"notes": ["In the calculated order, spins are opposed in all of the Cr–Cr pairs at 2.59 Å. The real crystal's pattern can be another.", "Spin–orbit coupling is added to the collinear state by second variation. In r²SCAN the spin moments within atomic spheres are Cr ±2.84 μB.", "The spins lie in the plane at right angles to c. Along c they cost 0.085 meV per magnetic atom more, so K = −0.262 MJ/m³, to within about 0.009 from the k-points and how they are summed.", "In meV per magnetic atom, the energy along a less that along c is made of +0.000 from spin–orbit coupling in second variation with smearing, +0.001 from removing the smearing and −0.086 from the dipolar fields between the atoms (without a sample's shape). Half the change in each element's spin–orbit energy is Lu +0.037, Cr −0.034, Al −0.003. That splits what two elements cause together equally between them, and would add up to the first part if second order were exact. The shares leave out what removing the smearing adds, so they are at best a rough guide to which element causes the anisotropy.", "Orbital moments are means over a site's atoms, projected on orthogonalised (Löwdin) atomic orbitals, in second variation, and positive where parallel to the atom's spin.", "The elements' parts nearly cancel, so second variation may be far off a self-consistent result.", "The dipolar part is summed over the spin density of the run without spin–orbit coupling. It leaves out each atom's field on itself, taking an atom to be all the points that lie nearest to it. With touching spheres as the atoms, it would be −0.091 meV per magnetic atom, in place of −0.086.", "In its projected form, r²SCAN sees the spin density only along the direction that is being tested, so a tilt of the spins away from that direction has no exchange field. Symmetry lets the spins cant when they lie along some of these directions. The projected form leaves out the energy of that canting, which can exceed the whole anisotropy, and reverse its sign.", "By the DFT code's own check, second variation's spin–orbit part may be off even in sign, through terms of higher order in the coupling or too coarse a k-mesh.", "The finest k-mesh has 864 points. The directions' energies are summed on it by tetrahedra, which have no smearing but converge more slowly with the k-mesh. The density, the spin and orbital moments and the elements' shares have a Gaussian smearing of 0.1 eV. The PAW data and the cutoff, of 528 eV, are the defaults of the DFT code."]}, "run_times": {"this_property": ["r²SCAN single point (26 atoms, 108 k-points, spin-polarised): 25 s on 8 vCPUs (Intel Xeon).", "NumPy and SciPy, dipolar sum over the spin density: 13 s on 8 vCPUs (Intel Xeon).", "r²SCAN single point with force-theorem magnetic anisotropy, continued from the converged state (26 atoms, 108 k-points, 864-point k-mesh for the non-self-consistent bands, spin-polarised): 6.9 min on 8 vCPUs (Intel Xeon).", "Together these used 60 vCPU-minutes."]}}